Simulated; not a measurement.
{"formula": "CuAgSb", "space_group": "I4/mmm", "property": "Bader charges", "method": {"name": "r²SCAN, with Bader's analysis of the density", "program": "our DFT code", "known_error": "In our tests on over 100 crystals, our DFT code's and VASP's mean charges of an element differed by 0.01 e in the median, and by about 0.3 e at most, in perchlorates, where our DFT code's match a calculation with all the electrons."}, "notes": ["A Bader charge is not an oxidation state: in a salt it's usually smaller, and in an alloy it also counts how the atoms share the space.", "Our own script averages the atoms' charges, and gives any maximum of the density on a bond between two like atoms of a non-metal or metalloid to those atoms.", "Electrons between the atoms, as in an electride, count as an atom's unless the density has a maximum there.", "The values leave out spin–orbit coupling."], "structure": {"cell": {"a": 4.236, "c": 12.622}, "sites": [["Cu", "4c", 0, 0.5, 0], ["Ag", "4e", 0, 0, 0.1336], ["Sb", "4e", 0, 0, 0.3616]], "relaxed_in": "r²SCAN", "starting_structure": "a calculated one from the Alexandria database"}, "values": {"mean_charges_e": {"Cu": 0.09, "Ag": -0.06, "Sb": -0.03}, "mean_basin_volumes_Å3": {"Cu": 12.6, "Ag": 18.9, "Sb": 25.1}}, "ground_state": {"method": "r²SCAN", "program": "our DFT code", "energy_above_hull_meV_per_atom": 74, "magnetic_order": "none"}, "run_times": {"this_property": ["Our DFT code, r²SCAN single point with Bader charges (6 atoms, 800 k-points): 27 s on 4 vCPUs (Intel Xeon)."]}}